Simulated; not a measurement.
{"formula": "PdCrO4", "space_group": "I4_1md", "property": "optical response and colour of a metal", "method": {"name": "r²SCAN", "program": "dft", "known_error": "In our tests on 21 metals, its reflectance near 633 nm missed the measured one by 4 percentage points in the median, but by 19 to 28 in copper, TiN and AuAl₂, and in an earlier test by 38 in VN."}, "notes": ["The spectrum is that of independent particles, without local fields or spin–orbit coupling. The free electrons' damping isn't calculated, but taken as 0.1 eV. The transitions between bands are smeared by 0.1 eV, and their lifetimes, which would smooth peaks and dips, are left out.", "A reflectance is a flat surface's at normal incidence, and the colour is that of its mirror reflection in daylight. They and ε are means over polarisations. The film is free-standing and has that mean ε, and the sunlight is AM1.5G. The sphere is far smaller than the wavelength, and a value for a range is a mean over photon energy. The dip is the lowest clear local minimum from 390 to 750 nm, and its place is only rough.", "These are the figures of the magnetic order that is given, and can change much with that order. The plasma energy and colour can be far off if the moments are false.", "The lowest plasmon is taken as the first energy at which ε₁ rises through zero with an ε₂ under 2, or under 5 if that zero is sharp. The strongest peak of energy loss can lie far higher. Over 8 eV ε₁ often grazes zero, so the plasmon can be many eV wide, and another zero could have counted. Its energy hasn't been tested against measurement.", "The remaining notes are on the crystal's structure and ground state.", "Without a U, r²SCAN can turn an insulating oxide or halide with moments into a metal.", "r²SCAN can give a metal moments that are too large, or that the real one lacks, and can choose the wrong order."], "caution": "The crystal's structure or ground state is in some doubt; see the notes after the results.", "values": {"unscreened_plasma_energy_of_free_electrons_eV": 1.22, "least_unscreened_plasma_energy_over_polarisations_eV": 1.14, "polarisation_of_plasmon_and_onset": "none, as they are those of the mean ε", "lowest_plasmon_eV": 9.92, "interband_onset_eV": null, "reflectance_percent": {"450 nm": 32, "550 nm": 28, "633 nm": 33, "650 nm": 34}, "permittivity_at_633_nm": {"ε1": 6.5, "ε2": 7.7}, "dip_in_reflectance": {"wavelength_nm": 540, "reflectance_percent": 27}, "interband_ε2": {"0.5 eV": 22, "0.75 eV": 10, "1 eV": 4.9, "1.25 eV": 6.0, "1.5 eV": 8.0, "2 eV": 7.4, "3 eV": 7.7, "5 eV": 12}, "colour_CIELAB": {"L*": 61, "a*": 6, "b*": -3, "C*": 7}, "sunlight_absorbed_by_an_opaque_piece_percent": 66, "daylight_through_a_10_nm_film_percent": 52, "width_of_hyperbolic_range_eV": 0.0, "absorption_of_a_small_sphere_in_water_um2_per_um3": {"400 to 700 nm": 11, "700 to 1350 nm": 4.4}, "mean_interband_ε2_from_800_to_2500_nm": 8.9}, "structure": {"cell": {"a": 6.316, "c": 6.012}, "sites": [["Pd", "4a", 0, 0, 0], ["Cr", "4a", 0, 0, 0.4937], ["O", "8b", 0, 0.3005, 0.5061], ["O", "8b", 0, 0.3096, 0.9893]], "relaxed_in": "r²SCAN", "starting_structure": "a calculated one from the Alexandria database"}, "ground_state": {"method": "r²SCAN", "program": "dft", "energy_above_hull_meV_per_atom": 33, "magnetic_order": "ferromagnetic"}, "notes_on_the_results": {"notes": ["The free electrons' plasma energy is 1.22 eV (1.3 across c and 1.1 along c). The mean ε₁ first rises through zero at 0.18 eV, but with an ε₂ of 25 that is too damped to count as a plasmon. The lowest zero that is sharp, or has little loss, is the plasmon at 9.92 eV.", "Up to 8 eV, the mean ε₂ of the transitions between bands has local peaks of 27 at 0.4 eV, 10 at 1.7 eV and 12 at 4.9 eV. It is already over 1 at 0.3 eV, the lowest energy that is looked at, so no onset is given. A clear window, in which it stays under 1 just above the plasmon, is looked for only where the plasmon lies under 5 eV.", "Between 0.5 and 5 eV, a small sphere of it in water absorbs with its most prominent peak at 0.80 eV, where its cross-section for each volume is 7.5 μm² per μm³ and ε is 0.74 + 7.6i for the polarisation that absorbs most. By 5 eV that cross-section has risen further, to 41. The sphere's plasmon needs ε₁ near −3.5 and a small ε₂.", "From 0.47 eV to 0.78 eV, ε₁ is negative for one polarisation and positive for another, and that is the widest of several such stretches. But to count as hyperbolic it has to be larger in size than ε₂ in both, and no such range is 0.05 eV wide. Within that stretch it comes nearest at 0.68 eV, where ε is −2.9 + 15i across c and 8.1 + 18i along c.", "The remaining notes are on the crystal's structure and ground state.", "Another structure of this formula, one built by analogy with a form of NiCrO₄, in space group Cmcm, lies 11 meV per atom below the crystal."]}, "run_times": {"this_property": ["r²SCAN single point with independent-particle optics (12 atoms, 768 k-points, 61 empty bands, k·p interpolation between the k-points, spin-polarised): 8.4 min on 16 vCPUs (AMD EPYC)."]}}